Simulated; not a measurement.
{"formula": "TlFe3(SO4)2(OH)6", "space_group": "R-3m", "property": "phonon spectrum", "method": {"name": "harmonic phonons by finite displacements in r²SCAN+U", "program": "The DFT code for the forces and phonopy 4.13 for the interpolation, with our own scripts for the force constants and sums", "known_error": "In our tests of r²SCAN on magnetic insulators, mostly with a U, the highest optical frequency at Γ, without any longitudinal shift, was typically 1% from the measured one and at worst 35% (17 crystals), and the entropy, which lacks the spins' part, up to 22% too low (4)."}, "notes": ["The force constants are from frozen waves at 6 distinct wavevectors, on a superlattice that is at least 14 Å across.", "Its magnetic state has less symmetry than its space group, as has any distortion that comes with it, which can split modes, and where it makes two kinds of one named point, the softer is listed.", "The LO–TO splitting is from Born charges and ε∞ found by perturbation theory with PBEsol+U, on the crystal as relaxed in PBEsol+U, with a U of 3.5 eV on Fe, so the longitudinal modes and the highest frequency are less sure than the rest.", "The optical frequencies at Γ are without the shift of the longitudinal modes.", "The sums over the modes are given whether or not the crystal survives to each temperature, and leave out anharmonicity, thermal expansion and the spins' part.", "The forces are those of its calculated ferrimagnetic order at 0 K.", "An instability between the calculated wavevectors could be missed, as could a weak one to a uniform strain.", "The Debye temperature is that of a Debye spectrum with the same mean frequency, and can lie far from the usual one, which rests on the sound waves.", "The dispersion's lines are in the reciprocal axes of the conventional cell, and run from Γ up to the wave that doubles the primitive cell. A point with * is interpolated, which is least sure for the lowest branches, and can make a real mode imaginary. At ζ = 0 the longitudinal modes have their shift for that direction. The moments make some equivalent directions unlike. Each line is only one of those, and its indices don't say which.", "Wavevectors q are in the reciprocal axes of the conventional cell.", "The vibrations are calculated without spin–orbit coupling, which can shift them with such heavy atoms.", "The remaining notes are on the crystal's structure and ground state.", "In our tests on oxides, the gap in r²SCAN with a U missed measured ones by 0.5 eV on average, and was about as often too wide as too narrow.", "r²SCAN+U can choose the wrong magnetic order, or give one to a crystal that really has none."], "caution": "The crystal's structure or ground state is in some doubt; see the notes after the results.", "values": {"has_imaginary_modes": false, "highest_frequency_cm-1": 3641, "optical_frequencies_at_gamma_cm-1": [52, 53, 76, 104, 128, 128, 133, 134, 134, 156, 158, 168, 199, 200, 202, 203, 211, 217, 218, 221, 226, 227, 234, 236, 280, 289, 323, 333, 334, 415, 416, 416, 432, 436, 444, 444, 451, 454, 476, 488, 503, 541, 544, 556, 560, 563, 599, 600, 610, 610, 625, 626, 645, 646, 765, 954, 985, 990, 990, 993, 996, 999, 1002, 1059, 1061, 1084, 1086, 1157, 1162, 3588, 3589, 3596, 3597, 3621, 3626], "highest_longitudinal_frequency_at_gamma_cm-1": 3641, "frequencies_at_zone_boundary_cm-1": {"q = (1/2, 0, 1/2)": [39, 43, 60, 73, 83, 88, 93, 122, 135, 139, 148, 151, 154, 154, 156, 193, 194, 205, 207, 213, 219, 222, 224, 232, 232, 243, 262, 267, 289, 301, 345, 362, 401, 404, 406, 441, 442, 443, 453, 456, 457, 457, 496, 510, 546, 555, 557, 563, 572, 602, 604, 608, 616, 625, 633, 643, 677, 738, 949, 991, 992, 992, 996, 1006, 1011, 1015, 1064, 1073, 1075, 1100, 1163, 1171, 3588, 3593, 3596, 3604, 3623, 3625], "q = (0, 1/2, 1)": [42, 49, 66, 69, 76, 84, 106, 125, 137, 146, 148, 149, 151, 152, 155, 181, 193, 207, 212, 213, 214, 222, 228, 233, 233, 252, 252, 266, 294, 296, 337, 359, 396, 400, 405, 440, 442, 448, 451, 455, 458, 459, 482, 528, 540, 544, 561, 567, 572, 596, 603, 612, 621, 624, 639, 656, 661, 739, 949, 985, 991, 991, 1002, 1006, 1013, 1022, 1050, 1056, 1087, 1093, 1164, 1180, 3587, 3589, 3598, 3604, 3624, 3626], "q = (0, 0, 3/2)": [48, 48, 63, 64, 78, 86, 89, 116, 116, 129, 129, 152, 157, 158, 161, 194, 196, 201, 202, 213, 214, 223, 233, 234, 239, 240, 243, 267, 292, 328, 330, 339, 410, 414, 416, 432, 438, 451, 452, 454, 455, 475, 488, 503, 538, 541, 553, 555, 577, 600, 601, 618, 623, 624, 649, 652, 652, 761, 954, 982, 988, 994, 994, 995, 1002, 1006, 1065, 1067, 1080, 1082, 1154, 1219, 3588, 3589, 3596, 3598, 3625, 3639]}, "dispersion_cm-1": {"(ζ, 0, 0)": {"ζ = 0": [0, 0, 0, 52, 55, 77, 104, 128, 129, 133, 134, 134, 157, 162, 168, 200, 202, 203, 204, 211, 217, 218, 221, 227, 234, 236, 259, 280, 289, 323, 333, 334, 415, 416, 416, 435, 439, 444, 444, 453, 461, 484, 501, 535, 541, 544, 556, 560, 563, 599, 600, 610, 610, 625, 626, 645, 659, 765, 953, 988, 990, 993, 994, 999, 1002, 1018, 1060, 1084, 1086, 1099, 1157, 1162, 3589, 3593, 3597, 3604, 3621, 3626], "ζ = 3/4*": [42, 45, 65, 70, 84, 92, 94, 114, 122, 136, 137, 146, 156, 158, 159, 197, 197, 203, 205, 213, 216, 219, 231, 233, 236, 243, 249, 262, 293, 322, 337, 344, 406, 408, 409, 438, 441, 448, 450, 451, 456, 474, 496, 501, 543, 548, 559, 562, 570, 600, 601, 614, 618, 627, 637, 648, 664, 751, 951, 988, 992, 993, 993, 1001, 1006, 1013, 1060, 1065, 1078, 1095, 1157, 1200, 3588, 3590, 3597, 3600, 3624, 3633], "ζ = 3/2": [43, 49, 66, 69, 76, 83, 107, 126, 137, 145, 149, 149, 151, 152, 156, 181, 194, 206, 212, 212, 217, 222, 226, 233, 233, 252, 253, 267, 292, 294, 337, 360, 397, 400, 405, 440, 442, 446, 450, 454, 458, 459, 496, 524, 540, 543, 561, 568, 568, 596, 604, 613, 621, 623, 641, 655, 663, 739, 949, 991, 991, 992, 996, 1008, 1011, 1019, 1052, 1054, 1088, 1094, 1164, 1181, 3588, 3593, 3596, 3599, 3627, 3627]}, "(ζ, ζ, 0)": {"ζ = 0": [0, 0, 0, 52, 55, 77, 104, 128, 129, 133, 134, 134, 158, 161, 168, 200, 202, 203, 204, 211, 217, 218, 221, 227, 234, 236, 259, 280, 289, 323, 333, 334, 415, 416, 416, 436, 438, 444, 444, 454, 461, 488, 498, 532, 541, 544, 556, 560, 563, 599, 600, 610, 610, 625, 626, 645, 659, 765, 953, 990, 991, 993, 994, 999, 1002, 1017, 1061, 1084, 1086, 1099, 1157, 1162, 3589, 3596, 3597, 3601, 3621, 3626], "ζ = 1/3*": [43, 48, 62, 81, 83, 88, 109, 109, 133, 140, 147, 150, 152, 153, 163, 172, 199, 208, 209, 213, 217, 222, 231, 232, 234, 242, 260, 280, 280, 293, 332, 387, 388, 402, 405, 434, 446, 447, 448, 452, 461, 468, 469, 532, 547, 549, 552, 561, 576, 602, 603, 612, 613, 628, 630, 655, 669, 735, 950, 989, 992, 993, 1002, 1003, 1014, 1020, 1056, 1059, 1081, 1101, 1163, 1172, 3587, 3592, 3599, 3602, 3623, 3625], "ζ = 1/2": [42, 49, 66, 69, 76, 84, 106, 125, 137, 146, 148, 149, 151, 152, 155, 181, 193, 207, 212, 213, 214, 222, 228, 233, 233, 252, 252, 266, 294, 296, 337, 359, 396, 400, 405, 440, 442, 448, 451, 455, 458, 459, 482, 528, 540, 544, 561, 567, 572, 596, 603, 612, 621, 624, 639, 656, 661, 739, 949, 985, 991, 991, 1002, 1006, 1013, 1022, 1050, 1056, 1087, 1093, 1164, 1180, 3587, 3589, 3598, 3604, 3624, 3626]}, "(0, 0, ζ)": {"ζ = 0": [0, 0, 0, 52, 53, 91, 104, 128, 128, 133, 134, 134, 156, 158, 168, 199, 200, 202, 203, 217, 218, 221, 224, 226, 227, 235, 236, 289, 306, 333, 334, 348, 415, 416, 417, 432, 436, 444, 444, 451, 454, 476, 488, 503, 541, 544, 560, 563, 596, 599, 600, 610, 625, 625, 626, 645, 646, 765, 953, 985, 990, 993, 994, 996, 999, 1002, 1059, 1061, 1084, 1086, 1157, 1215, 3588, 3589, 3597, 3597, 3626, 3640], "ζ = 3/4*": [36, 36, 57, 59, 59, 89, 95, 121, 121, 133, 133, 143, 156, 158, 166, 197, 198, 200, 201, 213, 215, 221, 233, 233, 234, 236, 237, 275, 302, 331, 332, 342, 412, 416, 416, 432, 437, 447, 448, 453, 454, 475, 488, 503, 542, 544, 555, 557, 583, 597, 598, 615, 628, 629, 638, 647, 648, 763, 954, 983, 988, 992, 995, 995, 1001, 1005, 1060, 1062, 1084, 1086, 1156, 1217, 3588, 3589, 3597, 3597, 3626, 3640], "ζ = 3/2": [48, 48, 63, 64, 78, 86, 89, 116, 116, 129, 129, 152, 157, 158, 161, 194, 196, 201, 202, 213, 214, 223, 233, 234, 239, 240, 243, 267, 292, 328, 330, 339, 410, 414, 416, 432, 438, 451, 452, 454, 455, 475, 488, 503, 538, 541, 553, 555, 577, 600, 601, 618, 623, 624, 649, 652, 652, 761, 954, 982, 988, 994, 994, 995, 1002, 1006, 1065, 1067, 1080, 1082, 1154, 1219, 3588, 3589, 3596, 3598, 3625, 3639]}}, "density_of_states": {"bin_width_cm-1": 200, "percent_of_modes": [22, 20, 22, 11, 6, 11, 0, 0, 0, 0, 0, 0, 0, 0, 0, 0, 0, 4, 3]}, "mean_frequency_cm-1": 717, "mean_frequency_by_element_cm-1": {"Tl": 56, "Fe": 245, "H": 1656, "S": 675, "O": 470}, "debye_temperature_of_the_mean_frequency_K": 1376, "widest_gap_cm-1": 2368, "branch_groups": [{"branches": 35, "range_cm-1": [0, 417], "kinetic_energy_percent": {"O": 62, "Fe": 22}}, {"branches": 22, "range_cm-1": [432, 677], "kinetic_energy_percent": {"O": 64, "H": 24}}, {"branches": 1, "range_cm-1": [735, 765], "kinetic_energy_percent": {"H": 94}}, {"branches": 1, "range_cm-1": [949, 954], "kinetic_energy_percent": {"H": 88}}, {"branches": 7, "range_cm-1": [982, 1022], "kinetic_energy_percent": {"H": 61, "O": 36}}, {"branches": 4, "range_cm-1": [1050, 1105], "kinetic_energy_percent": {"O": 53, "S": 38}}, {"branches": 2, "range_cm-1": [1154, 1219], "kinetic_energy_percent": {"O": 54, "S": 45}}, {"branches": 4, "range_cm-1": [3587, 3610], "kinetic_energy_percent": {"H": 94}}, {"branches": 2, "range_cm-1": [3621, 3641], "kinetic_energy_percent": {"H": 94}}], "zero_point_energy_meV_per_atom": 133.4, "vibrational_free_energy_meV_per_atom": {"50 K": 133, "100 K": 132, "200 K": 124, "298 K": 110, "600 K": 39, "1000 K": -103}, "vibrational_entropy_J_per_K_mol_atoms": {"50 K": 1.5, "100 K": 4.5, "200 K": 10.7, "298 K": 16.0, "600 K": 28.5, "1000 K": 39.3}, "isochoric_heat_capacity_J_per_K_mol_atoms": {"50 K": 2.7, "100 K": 6.4, "200 K": 11.7, "298 K": 15.2, "600 K": 20.0, "1000 K": 22.1}, "isochoric_specific_heat_at_298_K_J_per_g_K": 0.592, "mean_on_site_force_constant_N_per_m": {"Tl": 49, "Fe": 262, "H": 268, "S": 1189, "O": 369}, "rms_displacement_along_one_axis_at_298_K_Å": {"Tl": 0.121, "Fe": 0.084, "H": 0.16, "S": 0.084, "O": 0.106}, "rms_displacement_along_one_axis_at_0_K_Å": {"Tl": 0.04, "Fe": 0.042, "H": 0.137, "S": 0.043, "O": 0.062}, "rms_displacement_by_axis_at_298_K_Å": {"Tl": {"c": 0.098, "perpendicular to c": 0.131}, "Fe": {"c": 0.095, "perpendicular to c": 0.077}, "H": {"c": 0.183, "perpendicular to c": 0.147}, "S": {"c": 0.075, "perpendicular to c": 0.088}, "O": {"c": 0.105, "perpendicular to c": 0.106}}}, "structure": {"cell": {"a": 7.365, "c": 17.638}, "sites": [["Tl", "3a", 0, 0, 0], ["Fe", "9d", 0.5, 0, 0.5], ["H", "18h", 0.1382, 0.8618, 0.5557], ["S", "6c", 0, 0, 0.3053], ["O", "6c", 0, 0, 0.3882], ["O", "18h", 0.1097, 0.8903, 0.7235], ["O", "18h", 0.1281, 0.8719, 0.1373]], "relaxed_in": "r²SCAN+U (U = 2.5 eV on Fe)", "starting_structure": "a measured one from the Crystallography Open Database"}, "ground_state": {"method": "r²SCAN+U", "program": "dft", "energy_above_hull_meV_per_atom": 0, "magnetic_order": "ferrimagnetic", "kind_of_order_is_decided_in_this_method": false}, "notes_on_the_results": {"notes": ["The zone's boundary is listed only where a wave doubles the cell. The softest mode there has 87% of its kinetic energy on Tl, and moves the atoms mostly perpendicular to c. Tl moves furthest.", "The remaining notes are on the crystal's structure and ground state.", "The crystal's relaxation began in space group R32 with 26 atoms in the primitive cell, and ended within 0.03 Å of the higher symmetry of space group R-3m.", "The magnetic order is undecided, since the lowest states are too close to rank with confidence.", "The gap depends on the order: in r²SCAN+U and on the same k-points, another state, with opposed spins and no net moment, has a gap that is 0.17 eV wider.", "A non-collinear magnetic order, of which none was calculated, is likely to be lower.", "In its magnetic order, a distortion shifts atoms by up to 0.01 Å, which is averaged out in the structure that is given."]}, "run_times": {"this_property": ["r²SCAN+U single point, 206 runs (spin-polarised): from 18 s (26 atoms, 128 k-points) to 1.9 min (52 atoms, 64 k-points) on 16 vCPUs (AMD EPYC), summing to 4.1 h.", "PBEsol+U single point (26 atoms, 36 k-points, spin-polarised): 19 s on 4 vCPUs (AMD EPYC).", "PBEsol+U relaxation, 2 runs (26 atoms, spin-polarised): 17 s (36 k-points, 8 steps) and 17 s (144 k-points, 2 steps) on 16 vCPUs (AMD EPYC).", "PBEsol+U single point with band energies, 2 runs (26 atoms, 144 k-points, spin-polarised): 15 s (bands at 11 k-points) and 22 s (bands at 78 k-points) on 16 vCPUs (AMD EPYC).", "PBEsol+U DFPT permittivity and Born charges with their ground state (26 atoms, 96 k-points, further k-points of its own for the field's response, spin-polarised): 91 s on 16 vCPUs (AMD EPYC).", "phonopy, phonon spectrum and thermal properties from given force constants (26 atoms): 27 s on 4 vCPUs (Intel Xeon).", "phonopy, phonon density of states from given force constants (26 atoms): 10 s on 4 vCPUs (Intel Xeon).", "phonopy, phonon dispersion from given force constants (26 atoms): 2 s on 4 vCPUs (Intel Xeon).", "Together these used 67 vCPU-hours."]}}